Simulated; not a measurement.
{"formula": "BaCu(SeO4)2", "space_group": "P-1", "property": "magnetic ground state among collinear orders", "method": {"name": "r²SCAN+U (U = 3 eV on Cu)", "program": "dft", "known_error": "It can choose the wrong order, or give one to a crystal that really has none, and on three antiferromagnets of divalent Cu in our tests, r²SCAN with a U made the strongest coupling 1.3 to 1.9 times the measured one. Its competing phases and elements may have used any of our builds. Put on one zero, their energies agreed within 0.13 meV per atom in nine of ten, but about one magnetic run in fifty ended in another state."}, "notes": ["The moments are spins alone, and a site's is that within a sphere whose radius is about 0.4 of its atom's shortest bond.", "A label such as O1 counts that element's sites, in the structure's order.", "In our tests on ten oxides and oxychlorides of divalent Cu, the gap in r²SCAN with a U missed measured ones by 0.4 eV on average, and was from 1.0 too narrow to 0.4 too wide.", "With a U, an order of the d orbitals can distort a crystal far more than it really does."], "caution": "Some of these results are doubtful; see the notes after them.", "structure": {"cell": {"a": 4.937, "b": 5.008, "c": 8.048, "alpha": 88.13, "beta": 72.35, "gamma": 61.76}, "sites": [["Ba", "1a", 0, 0, 0], ["Cu", "1g", 0, 0.5, 0.5], ["Se", "2i", 0.4988, 0.7442, 0.277], ["O", "2i", 0.1421, 0.7522, 0.3376], ["O", "2i", 0.2258, 0.5429, 0.656], ["O", "2i", 0.3658, 0.3285, 0.9401], ["O", "2i", 0.4645, 0.0757, 0.3245]], "relaxed_in": "r²SCAN+U (U = 3 eV on Cu)", "starting_structure": "a calculated one from the Alexandria database"}, "values": {"magnetic_order": "ferromagnetic", "kind_of_order_is_decided_in_this_method": false, "net_moment_μB_per_formula_unit": 1.0, "magnetisation_T": 0.07, "site_moments_μB": {"Cu": 0.77, "O1": 0.04, "O2": 0.04}, "list_of_orders": [{"order": "spins opposed in none of the Cu–Cu pairs at 4.94 Å, all at 5.01 Å and none at 8.05 Å", "energy_meV_per_magnetic_atom": -0.2}, {"order": "spins opposed in none of the Cu–Cu pairs at 4.94 Å, all at 5.01 Å and all at 8.05 Å", "energy_meV_per_magnetic_atom": -0.2}, {"order": "spins opposed in none of the Cu–Cu pairs at 4.94 Å, none at 5.01 Å and all at 8.05 Å", "energy_meV_per_magnetic_atom": 0.0}, {"order": "parallel spins", "energy_meV_per_magnetic_atom": 0}, {"order": "spins opposed in all of the Cu–Cu pairs at 4.94 Å, none at 5.01 Å and all at 8.05 Å", "energy_meV_per_magnetic_atom": 0.4}]}, "ground_state": {"method": "r²SCAN+U", "program": "dft", "energy_above_hull_meV_per_atom": 37}, "notes_on_the_results": {"notes": ["By their coarse meshes of k-points, the list's energies can be several meV off.", "The lowest orders that were compared lie within 1 meV per magnetic atom of each other, so in this method the crystal would order only below about 10 K, if at all, unless other pairs of spins couple more strongly.", "The crystal's relaxation began in space group R-3 with 12 atoms in the primitive cell, and didn't keep that symmetry.", "The magnetic order is undecided, since the lowest states are too close to rank with confidence. One of them has opposed spins and no net moment, and the values are for another.", "No state is clearly lower than this one, of those found from nine collinear starts. The list's distances and energies, per Cu, are from rougher runs with fewer k-points, on the structure relaxed from parallel spins. With the full k-points, and relaxed only where that promised a gain, the best other state lies 0.2 meV per Cu lower. That is so slight that parallel spins are shown by convention. The gap depends on the order: in r²SCAN+U and on the same k-points, another state, with opposed spins and no net moment, has a gap that is 0.12 eV wider. The list leaves out further states, from +0.4 up.", "The electrons with a U may settle in several states, and this is the lowest that a search found in this cell. The orbitals with a U have less symmetry than the starting structure, and the atoms were free to follow. A run that starts from free atoms' orbitals, with high parallel spins, ends instead in a metal. That lies 39 meV per atom above the lowest state that a search of the orbitals finds, with both on a starting guess that a learned potential had relaxed and DFT hadn't."]}}